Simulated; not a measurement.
{"formula": "Mg2TiTa2O8", "space_group": "C2/c", "property": "refractive index and optical absorption", "method": {"name": "r²SCAN+U by independent particles, moved to HSE06's gap, without excitons, local fields, phonons or spin–orbit coupling", "program": "dft", "known_error": "We have no test on magnets, and in our tests on 54 other crystals with direct gaps over 1.2 eV, it missed the refractive index measured below the gap by 3% on average."}, "notes": ["In a magnet one shift for all transitions is crude, and those within an ion's own shell, which colour many such crystals, are missing.", "HSE06 can hold up moments and open a false gap in a compound that is really a metal, as many with one d electron or a mixed valence are.", "The onsets share the error of HSE06's gap. In our tests on seven magnetic oxides of Ti or V, HSE06's gap was 0.9 to 2.2 eV wider than the measured one.", "Coordinates of k are in the reciprocal axes of the conventional cell.", "The remaining notes are on the crystal's structure and ground state.", "In our tests on oxides, the gap in r²SCAN with a U missed measured ones by 0.5 eV on average, and was about as often too wide as too narrow.", "r²SCAN+U can choose the wrong magnetic order, or give one to a crystal that really has none."], "structure": {"cell": {"a": 19.231, "b": 5.983, "c": 5.167, "beta": 90.61}, "sites": [["Mg", "8f", 0.2284, 0.1413, 0.253], ["Ti", "4e", 0, 0.1453, 0.25], ["Ta", "8f", 0.1182, 0.3348, 0.7513], ["O", "8f", 0.061, 0.129, 0.9006], ["O", "8f", 0.0737, 0.3925, 0.4155], ["O", "8f", 0.1878, 0.396, 0.0425], ["O", "8f", 0.192, 0.1458, 0.615]], "relaxed_in": "r²SCAN+U (U = 1.4 eV on Ti)", "starting_structure": "a calculated one from the Alexandria database"}, "values": {"refractive_index_at_long_wavelengths": 2.17, "electronic_permittivity": 4.7, "refractive_index_at_589_nm": 2.03, "refractive_index_at_589_nm_by_polarisation": {"along b": 1.85, "at 43° from c": 1.97, "at 42° from a": 2.26}, "birefringence_at_long_wavelengths": 0.036, "birefringence_at_589_nm": 0.415, "abbe_number": null, "onset_of_direct_absorption_at_1_per_μm_eV": 1.5, "onset_above_band_gap_eV": 0.09, "onset_of_direct_absorption_at_10_per_μm_eV": 2.33, "direct_absorption_at_589_nm_per_μm": 5.9, "efficiency_of_an_ideal_solar_cell_0.5_μm_thick_by_direct_absorption_percent": 29.1}, "ground_state": {"method": "r²SCAN+U", "program": "dft", "energy_above_hull_meV_per_atom": 56, "magnetic_order": "antiferromagnetic"}, "notes_on_the_results": {"notes": ["Every transition is moved up by 0.51 eV, which makes the least direct gap 1.49 eV, as in HSE06. The band gap in HSE06 is 1.42 eV, and without phonons nothing is absorbed between the two.", "The transition across r²SCAN+U's least direct gap, at a point near k = (0.32, 0, 0.4), is weak: its Kane energy 2|p|²/m is 0.03 eV, as a mean over polarisations. No transition at that point up to 3.0 eV higher has a mean Kane energy of 1 eV.", "The polarisations' onsets lie close together: their spread, from where one reaches 1 per μm to where all do, is 0.07 eV.", "Up to 8 eV, the mean ε₂, smoothed by 0.1 eV, has 5 peaks, of which the lowest in energy and the most prominent are 1.8 at 1.9 eV, 1.9 at 2.5 eV, 0.56 at 4.8 eV and 5.2 at 7.1 eV.", "Light of 589 nm lies above the direct gap, so the index there is the real part of a complex one, which we haven't tested and which can change fast with the wavelength. The mean index doesn't rise from 656 nm to 486, where it is 2.27 and 2.09, so it has no Abbe number.", "Sunlight (AM1.5G) offers 32.2 mA/cm² above the band gap of 1.42 eV, of which a film 500 nm thick on a mirror, with no reflection at its front, absorbs 28.4 by direct transitions. With only the radiative loss of a perfect absorber with that gap, a film's efficiency would be 29.1%."]}, "run_times": {"this_property": ["HSE06 single point with band energies, 2 runs (26 atoms, 24 k-points, bands at 4 k-points, spin-polarised): 92 s to 1.8 min each on 16 vCPUs (AMD EPYC).", "PBEsol+U single point, 2 runs (26 atoms, 9 k-points, spin-polarised): 12 to 19 s each on 4 vCPUs (AMD EPYC).", "PBEsol+U search for the lowest filling of the orbitals (26 atoms, 9 k-points, spin-polarised, light settings): 95 s on 4 vCPUs (AMD EPYC).", "r²SCAN+U single point with independent-particle optics (26 atoms, 128 k-points, 32-point k-mesh for the optics, 205 bands, k·p interpolation between the k-points, spin-polarised): 82 s on 16 vCPUs (AMD EPYC).", "r²SCAN+U single point with independent-particle optics (26 atoms, 128 k-points, 1 k-point for the optics, 63 empty bands, spin-polarised): 2.0 min on 16 vCPUs (AMD EPYC).", "Together these used 1.9 vCPU-hours."]}}